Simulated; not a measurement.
{"formula": "ZnIr2S4", "space_group": "Fd-3m", "property": "effective masses", "method": {"name": "r²SCAN without spin–orbit coupling or phonons, as the bare bands' conductivity masses, averaged over each edge's carriers at 300 K", "program": "The DFT code and BoltzTraP2 26.3.1"}, "notes": ["The distance to the next band is the least at one k-point, among the states within 0.1 eV of the edge.", "Spin–orbit coupling splits a degenerate valence top, and in our tests on nine cubic crystals made the holes' density-of-states mass 1.8 times lighter.", "Coordinates of k are in the reciprocal axes of the conventional cell.", "The remaining notes are on the crystal's structure and ground state.", "The gap in r²SCAN is typically 20 to 30% too narrow, by our tests."], "caution": "Some of these results are doubtful; see the notes after them.", "values": {"electron_mass_mₑ": 0.48, "electron_density_of_states_mass_mₑ": 1.5, "effective_density_of_conduction_states_at_300_K_per_cm3": 4.5e+19, "conduction_bottom_at": "near k = (0.94, 0, 0)", "distance_to_the_next_conduction_band_eV": 0.0, "hole_mass_mₑ": 1.4, "hole_density_of_states_mass_mₑ": 6.3, "effective_density_of_valence_states_at_300_K_per_cm3": 4e+20, "valence_top_at": "near k = (0.94, 0, 0)", "distance_to_the_next_valence_band_eV": 0.0}, "structure": {"origin_choice": 2, "cell": {"a": 9.996}, "sites": [["Zn", "8a", 0.125, 0.125, 0.125], ["Ir", "16d", 0.5, 0.5, 0.5], ["S", "32e", 0.2633, 0.2633, 0.2633]], "relaxed_in": "r²SCAN", "starting_structure": "a calculated one from the Open Quantum Materials Database"}, "ground_state": {"method": "r²SCAN", "program": "dft", "energy_above_hull_meV_per_atom": 3, "magnetic_order": "none"}, "notes_on_the_results": {"notes": ["Two bands meet at the valence top.", "The gap of these bands, 1.26 eV, is well under HSE06's with spin–orbit coupling, 2.13, so their edges may be other states than the real ones, or have other shapes."], "on_the_method": {"known_error": "These bands' gap is far from HSE06's, which our tests don't cover, and a light band's mass can then be off by a factor of two or more."}}, "run_times": {"this_property": ["r²SCAN single point with band energies (14 atoms, 4×4×4 k-mesh, bands at 16 k-points): 15 s on 4 vCPUs (AMD EPYC).", "r²SCAN single point with band energies, 5 runs (14 atoms, 4×4×4 k-mesh): from 8 s (bands at 159 k-points) to 17 s (bands at 320 k-points) on 16 vCPUs (AMD EPYC), summing to 56 s.", "BoltzTraP2, band interpolation and Boltzmann transport (14 atoms, 8 bands, 311 irreducible k-points): 7 s on 4 vCPUs (Intel Xeon).", "Together these used 16 vCPU-minutes."]}}